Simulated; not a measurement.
{"formula": "BaVO3", "space_group": "C222_1", "property": "magnetic ordering temperature, exchange couplings and magnons", "method": {"name": "r²SCAN+U (U = 1 eV on V) fit to collinear orders' energies, with a classical Monte Carlo", "program": "The DFT code and UppASD 6.0.2", "known_error": "On oxides and fluorides with a U it was mostly too low, and came within a quarter of the measured ordering temperature for 7 of 9 in our first test but only 1 of 11 in a second, where it gave 0.1 to 2 times the measured one, and it was far too high for a ferromagnetic iodide."}, "notes": ["These values belong to the calculated collinear order, which may well not be the real one, and another order would have others.", "The couplings are from the energies of collinear orders, with the relaxed crystal held. 23 runs were made, in cells of up to 60 atoms. The k-meshes have 36 to 75 points.", "The Curie–Weiss temperature is much rougher than an ordering temperature, and can have the wrong sign where couplings compete.", "A coupling's neighbours are the number of such pairs that an atom of its first site has, on average.", "With the same couplings, quantum spins S would have mean-field and Curie–Weiss temperatures (S + 1)/S times as large as these classical ones.", "With a U the couplings and magnons may still be too strong. Classical spins order too low, which can hide that in the temperature.", "An element's sites are numbered as they come in the structure.", "The remaining notes are on the crystal's structure and ground state.", "r²SCAN+U can choose the wrong magnetic order, or give one to a crystal that really has none.", "A U can give moments to a compound with one d electron that really has none, as it does the metal SrVO₃, and VO₂, whose ions really pair."], "caution": "Some of these results are doubtful; see the notes after them.", "structure": {"cell": {"a": 5.722, "b": 9.78, "c": 13.829}, "sites": [["Ba", "4b", 0, 0.0028, 0.25], ["Ba", "8c", 0.0038, 0.3347, 0.4045], ["V", "4a", 0.0101, 0, 0], ["V", "8c", 0.0035, 0.3336, 0.6541], ["O", "4b", 0, 0.5197, 0.25], ["O", "8c", 0.0151, 0.1549, 0.5782], ["O", "8c", 0.2182, 0.2565, 0.7466], ["O", "8c", 0.2325, 0.4066, 0.9163], ["O", "8c", 0.243, 0.0855, 0.0793]], "relaxed_in": "r²SCAN+U (U = 1 eV on V)", "starting_structure": "a calculated one from the Alexandria database"}, "values": {"curie_temperature_K": null, "mean_field_temperature_K": null, "curie_weiss_temperature_K": 119, "model_keeps_the_order": null, "magnon_bandwidth_meV": null, "mean_spins_with_what_they_induce_μB": {"V1": 1.0, "V2": 1.0}, "chief_couplings": [{"pair": "V2–V2", "distance_Å": 2.65, "neighbours": 1, "J_meV": 4.1}, {"pair": "V2–V2", "distance_Å": 5.36, "neighbours": 1, "J_meV": 0.5}, {"pair": "V2–V2", "distance_Å": 5.39, "neighbours": 2, "J_meV": 3.0}, {"pair": "V2–V2", "distance_Å": 5.67, "neighbours": 2, "J_meV": -4.9}, {"pair": "V2–V2", "distance_Å": 6.24, "neighbours": 2, "J_meV": 0.19}, {"pair": "V1–V2", "distance_Å": 3.86, "neighbours": 2, "J_meV": 13.3}, {"pair": "V1–V2", "distance_Å": 3.9, "neighbours": 2, "J_meV": 10.0}, {"pair": "V1–V2", "distance_Å": 3.98, "neighbours": 2, "J_meV": 4.2}, {"pair": "V1–V2", "distance_Å": 5.79, "neighbours": 2, "J_meV": -2.0}, {"pair": "V1–V1", "distance_Å": 5.72, "neighbours": 2, "J_meV": -6.1}]}, "ground_state": {"method": "r²SCAN+U", "program": "dft", "energy_above_hull_meV_per_atom": 42, "magnetic_order": "ferromagnetic", "kind_of_order_is_decided_in_this_method": false}, "notes_on_the_results": {"notes": ["They are fitted to E = −Σ J e·e over pairs of unit vectors, so a positive J favours parallel spins. There are 16 couplings, out to 6.3 Å, which take in those of longer bonds. Of the couplings, 6 are too small to tell from none, and taken as none. The fit has no separate term for one bond within that reach, at 6.27 Å, so its coupling is either missing or taken in by others. The fit misses the energies by 0.21 meV per spin, where those energies span 40 meV per spin.", "All of one atom's couplings add up to: V1 +38.9, V2 +26.7 meV.", "Cooled in UppASD, the model ends in a spiral with a period of about 24 Å, 0.28 meV per spin below this order. That gain is 1.8% of the cooled state's energy. In that state the V1–V1 pairs at 5.72 Å that are parallel in this order have a mean cosine of +0.09, and the V1–V2 pairs at 5.79 Å that are parallel in this order have a mean cosine of −0.13. The gain is under twice what the fit misses its own energies by, so it doesn't show which state is really lower.", "In a classical Monte Carlo (UppASD) the cooled state orders at 37 K, against 129 K in mean field. Since that state isn't the collinear order that was calculated, neither of its temperatures is given as a value.", "The remaining notes are on the crystal's structure and ground state.", "The lowest calculated mixture of competing phases rests on the fitted energy of V, with which that metal's compounds are usually off by 0.1 eV for each of its atoms, and seldom by over 0.3. Alloys and other metal-rich compounds of V are left out in r²SCAN+U, and one of them might lower the mixture.", "The magnetic order is undecided, since the lowest states are too close to rank with confidence.", "The gap depends on the order: in r²SCAN+U and on the same k-points, another state, with opposed spins and no net moment, has a gap that is 0.32 eV wider."]}, "run_times": {"this_property": ["r²SCAN+U single point, 23 runs (spin-polarised): from 25 s (30 atoms, 75 k-points) to 2.0 min (60 atoms, 36 k-points) on 16 vCPUs (AMD EPYC), summing to 25 min.", "UppASD, classical Heisenberg Monte Carlo temperature scan with the model's ground state (6 spins and 34 couplings per cell, supercells of some thousands of spins): 81 s on 16 vCPUs (AMD EPYC).", "Together these used 7.0 vCPU-hours."]}}